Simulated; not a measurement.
{"formula": "La5YSe6", "space_group": "C2/m", "property": "plasma frequency and Fermi velocity", "method": {"name": "r²SCAN+rVV10", "program": "The DFT code and BoltzTraP2 26.3.1", "known_error": "In our tests on 28 metals, its plasma frequencies missed the measured ones by 13% in the median and were mostly too high, most of all in the magnets Fe and FeSn, at 1.7 and 2.6 times the measured."}, "notes": ["BoltzTraP2 interpolated the bands from 4069 irreducible k-points. The sums over the Fermi surface are at 300 K, without spin–orbit coupling. The plasma frequency is Drude's, unscreened. All electrons are taken to have one mean free path λ, which isn't calculated. Correlations that make electrons heavier are left out."], "structure": {"cell": {"a": 7.381, "b": 12.789, "c": 7.373, "beta": 109.56}, "sites": [["La", "2a", 0, 0, 0], ["La", "4g", 0, 0.3287, 0], ["La", "4h", 0, 0.1661, 0.5], ["Y", "2d", 0, 0.5, 0.5], ["Se", "4i", 0.2606, 0, 0.7463], ["Se", "8j", 0.2411, 0.3389, 0.7413]], "relaxed_in": "r²SCAN+rVV10", "starting_structure": "a calculated one from the Alexandria database"}, "values": {"plasma_frequency_eV": 4.84, "rms_fermi_velocity_1e5_m_per_s": 6.25, "resistivity_times_mean_free_path_1e-16_ohm_m2": 14.1, "lowest_plasma_frequency_eV": 4.75, "highest_plasma_frequency_eV": 4.94, "resistivity_times_mean_free_path_along_best_axis_1e-16_ohm_m2": 13.7, "resistivity_times_mean_free_path_along_worst_axis_1e-16_ohm_m2": 14.5}, "ground_state": {"method": "r²SCAN+rVV10", "program": "dft", "energy_above_hull_meV_per_atom": 6, "magnetic_order": "none"}, "notes_on_the_results": {"notes": ["The plasma frequency is 4.94 eV at 17° from the normal to the bc plane, 4.82 along b and 4.75 at 17° from c, with a root mean square of 4.84. On their own k-mesh, these sums have 0.63 states per eV and atom at the Fermi level.", "The resistivity times λ is 13.7 × 10⁻¹⁶ Ω m² at 3° from the normal to the bc plane, 14.3 along b and 14.5 at 3° from c, with a harmonic mean of 14.1."]}, "run_times": {"this_property": ["r²SCAN+rVV10 single point with band energies, 11 runs (12 atoms, 135 k-points): from 19 s (bands at 88 k-points) to 84 s (bands at 1,356 k-points) on 16 vCPUs (AMD EPYC), summing to 8.6 min.", "BoltzTraP2, band interpolation and Boltzmann transport, 4 runs (12 atoms, 7 bands): from 5 s (88 irreducible k-points) to 15 s (1,459 irreducible k-points) on 4 vCPUs (AMD EPYC), summing to 34 s.", "BoltzTraP2, band interpolation and Boltzmann transport (12 atoms, 7 bands, 4,069 irreducible k-points): 99 s on 32 vCPUs (AMD EPYC).", "Together these used 3.2 vCPU-hours."]}}